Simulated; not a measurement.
{"formula": "Nd2MoTe4O14", "space_group": "P-1", "property": "orbital make-up of the electronic states", "method": {"name": "r²SCAN, with Löwdin's projections of the states", "program": "our DFT code", "known_error": "In our tests on 61 crystals, our DFT code and VASP agreed within 0.05 eV on a centre and 1 point on a share nine times in ten, but another choice of orbitals often changes a share by 10 to 60% of itself, and typically moves a centre by 0.1 eV, or by 0.3 for an early metal's d and 0.7 for a metal's p."}, "notes": ["Our DFT code projects the states on free atoms' orbitals, made orthogonal by Löwdin's method, and our own script averages over energy, so counts and shares are approximate.", "A shell's centre is the mean energy of the middle 80% of its filled states, over all its element's atoms, and its marks are the means around their 10% and 90% points. Its count includes its share of the bonds, so a formally empty shell has one too.", "What a shell has below the lowest energy that is counted, as in the 2s bands of N, O and F, is left out, so its count can be short.", "Energies are from the valence-band top, and states are counted down to −12 eV, or −17 for Te 5s. A shell may have gaps between its marks, so its centre is a mean and needn't be a level. Weight in a distant band can pull a mark far out, and the centre too.", "The shares of the highest filled and the lowest empty state are means over any states that are degenerate with them. Those within 0.3 eV can differ, since a flatter band nearby can outweigh that state.", "The rest of the states lies in shells that aren't named, such as most elements' outer s, or in no orbital, as between the atoms. Most metals' empty p shells aren't projected on, so their neighbours' counts and shares take in part of that weight.", "The d shell of Nd is wide enough to take in part of the neighbours' states, so its weight in the filled states can be too high.", "These states are calculated without spin–orbit coupling, which would split Te 5p.", "The remaining notes are on the crystal's structure and ground state.", "Nd is calculated as trivalent, with its 4f electrons held in the core, so their moment and levels are left out. Its PAW file is pslibrary's, regenerated with an added f projector that was set by agreement with VASP.", "The gap in r²SCAN is usually too narrow, but the 4f levels that are left out, above all Pr's and Tb's, can really lie inside a wide gap, and make the real one narrower still.", "The ground state's values with spin–orbit coupling are our DFT code's without it, plus the changes that VASP finds in r²SCAN, since our DFT code can't add it with our PAW files that hold 4f electrons in the core."], "values": {"filled_shells": {"Nd 5d": {"electrons_per_atom": 1.1, "centre_eV": -3.1, "lower_mark_eV": -5.5, "upper_mark_eV": -1.3}, "Mo 4d": {"electrons_per_atom": 3.4, "centre_eV": -4.02, "lower_mark_eV": -4.9, "upper_mark_eV": -3.0}, "Te 5s": {"electrons_per_atom": 1.4, "centre_eV": -8.08, "lower_mark_eV": -10.5, "upper_mark_eV": -1.0}, "Te 5p": {"electrons_per_atom": 1.9, "centre_eV": -4.1, "lower_mark_eV": -6.2, "upper_mark_eV": -1.1}, "O 2p": {"electrons_per_atom": 4.9, "centre_eV": -2.43, "lower_mark_eV": -5.2, "upper_mark_eV": -0.8}}, "shares_within_0.3_eV_of_the_valence_band_top_percent": {"O 2p": 74, "Te 5s": 12, "Te 5p": 10, "Nd 5d": 1, "the rest": 3}, "shares_within_0.3_eV_of_the_conduction_band_bottom_percent": {"Te 5p": 30, "Mo 4d": 29, "O 2p": 24, "Nd 5d": 4, "the rest": 12}, "shares_of_the_highest_filled_state_percent": {"O 2p": 74, "Te 5s": 12, "Te 5p": 10, "Nd 5d": 1, "the rest": 3}, "shares_of_the_lowest_empty_state_percent": {"Te 5p": 36, "Mo 4d": 25, "O 2p": 22, "Nd 5d": 4, "the rest": 13}}, "structure": {"cell": {"a": 6.976, "b": 10.011, "c": 10.171, "alpha": 89.97, "beta": 72.74, "gamma": 86.74}, "sites": [["Nd", "2i", 0.1468, 0.1906, 0.4143], ["Nd", "2i", 0.2823, 0.9626, 0.713], ["Mo", "2i", 0.022, 0.4651, 0.7308], ["Te", "2i", 0.1365, 0.2283, 0.0405], ["Te", "2i", 0.2392, 0.8917, 0.2183], ["Te", "2i", 0.4254, 0.6675, 0.8707], ["Te", "2i", 0.44, 0.7083, 0.456], ["O", "2i", -0.0009, 0.9167, 0.3649], ["O", "2i", 0.0826, 0.1071, 0.1888], ["O", "2i", 0.0956, 0.3793, 0.5697], ["O", "2i", 0.1074, 0.6383, 0.1385], ["O", "2i", 0.1323, 0.386, 0.2702], ["O", "2i", 0.1903, 0.1079, 0.8966], ["O", "2i", 0.2039, 0.7931, 0.5679], ["O", "2i", 0.2101, 0.7961, 0.9033], ["O", "2i", 0.2433, 0.51, 0.7654], ["O", "2i", 0.365, 0.7342, 0.2897], ["O", "2i", 0.378, 0.0069, 0.2962], ["O", "2i", 0.4018, 0.1462, 0.5488], ["O", "2i", 0.4279, 0.2171, 0.0433], ["O", "2i", 0.4808, 0.2697, 0.3101]], "relaxed_in": "r²SCAN", "starting_structure": "a measured one from the Crystallography Open Database"}, "ground_state": {"method": "r²SCAN", "program": "our DFT code", "energy_above_hull_meV_per_atom": 5, "magnetic_order_without_4f_moments": "none"}, "run_times": {"this_property": ["Our DFT code, r²SCAN single point with density of states (42 atoms, 36 k-points, 324-point k-mesh for the density of states): 7.8 min on 16 vCPUs (Intel Xeon)."]}}